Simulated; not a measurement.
{"formula": "Ca2VF8", "space_group": "C2/m", "property": "lattice thermal conductivity", "of": {"temperature_K": 300}, "method": {"name": "harmonic phonons by finite displacements in r²SCAN+U", "program": "Our DFT code for the forces and phonopy 4.13 for the interpolation, with our own scripts for the force constants and sums", "known_error": "In our tests of r²SCAN, 11 of 136 crystals with a measured structure had an imaginary mode, and in 7 crystals whose lowest mode was at 20i to 73i cm⁻¹, VASP's lay within 9 cm⁻¹ of it."}, "notes": ["Wavevectors q are in the reciprocal axes of the conventional cell.", "The remaining notes are on the crystal's structure and ground state.", "In our tests on five chlorides and bromides, the gap in r²SCAN with a U was up to 1.5 eV too narrow. We have tested no fluoride, whose gap may be several eV too narrow.", "r²SCAN+U can choose the wrong magnetic order, or give one to a crystal that really has none.", "A U can give moments to a compound with one d electron that really has none, as it does the metal SrVO₃, and VO₂, whose ions really pair."], "caution": "Some of these results are doubtful; see the notes after them.", "values": {"conductivity_W_per_m_K": null}, "structure": {"cell": {"a": 9.479, "b": 7.186, "c": 4.497, "beta": 109.93}, "sites": [["Ca", "4i", 0.3414, 0, 0.6389], ["V", "2a", 0, 0, 0], ["F", "4i", 0.1178, 0, 0.7677], ["F", "4i", 0.4075, 0, 0.1899], ["F", "8j", 0.1288, 0.1796, 0.2631]], "relaxed_in": "r²SCAN+U (U = 1 eV on V)", "starting_structure": "a guess, made by putting other elements into another crystal's structure, and relaxing or resizing it with learned potentials"}, "ground_state": {"method": "r²SCAN+U", "program": "our DFT code", "energy_above_hull_meV_per_atom": 0, "magnetic_order": "ferromagnetic", "kind_of_order_is_decided_in_this_method": false}, "notes_on_the_results": {"notes": ["No conductivity was calculated, since the Boltzmann equation needs every phonon to be real.", "There are imaginary modes at 1 of the 6 wavevectors that were calculated. The lowest calculated mode is 26i cm⁻¹ at q = (0, 0, 1/2). It has 100% of its kinetic energy on F. F moves furthest. So the crystal would distort at 0 K, unless zero-point motion prevents it. Heat can make such a structure stable, which harmonic phonons can't show.", "The remaining notes are on the crystal's structure and ground state.", "The magnetic order is undecided, since the lowest states are too close to rank with confidence."]}, "run_times": {"this_property": ["Our DFT code, r²SCAN+U single point, 92 runs (spin-polarised): from 10 s (11 atoms, 192 k-points) to 1.9 min (22 atoms, 96 k-points) on 16 vCPUs, summing to 48 min.", "Our DFT code, PBEsol+U single point, 5 runs (11 atoms, spin-polarised): from 8 s (36 k-points, light settings) to 40 s (288 k-points) on 4 vCPUs (Intel Xeon), summing to 81 s.", "Our DFT code, PBEsol+U search for the lowest filling of the orbitals, 2 runs (11 atoms, 24 k-points, spin-polarised, light settings): 9 to 46 s each on 4 vCPUs (Intel Xeon).", "Our DFT code, PBEsol+U relaxation (11 atoms, 75 k-points, spin-polarised, 5 steps): 9 s on 16 vCPUs (AMD EPYC).", "Our DFT code, PBEsol+U single point with band energies, 2 runs (11 atoms, 288 k-points, spin-polarised): 9 s (bands at 51 k-points) and 25 s (bands at 130 k-points) on 16 vCPUs.", "Our DFT code, PBEsol+U DFPT permittivity and Born charges with their ground state (11 atoms, 120 k-points, further k-points of its own for the field's response, spin-polarised): 36 s on 16 vCPUs (Intel Xeon).", "phonopy, phonon spectrum and thermal properties from given force constants (11 atoms): 4 s on 4 vCPUs (AMD EPYC).", "phonopy, phonon density of states from given force constants (11 atoms): 2 s on 4 vCPUs (AMD EPYC).", "Together these used 13 vCPU-hours."]}}